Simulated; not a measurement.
{"material": "amorphous SiO₂/largely crystalline HfO₂ with an oxide layer of 50% B and 50% Bi", "family": "dipole layers between amorphous silica and largely crystalline hafnia", "design": {"dopant": "Bi", "codopant": "B", "share": 50}, "added_cations_1e14_per_cm2": {"B": 3.63, "Bi": 3.63}, "method": "Learned potentials made this structure. NEP89 quenched the two films, and PET-MAD relaxed them, and then, with every mass set to 25 u, melted the middle of the stack at 5000 K, held it at 3200 K for 4.5 ps, cooled it to 1400 K in 9 ps and then to 100 K, and relaxed it. r²SCAN at 500 eV (PAW, Γ point, dipole correction) then relaxed it for up to 12 steps, towards 0.12 eV/Å. Atoms tagged 0 stayed where the potentials put them, and those tagged 2 moved as one body. The undoped stacks' and crystalline oxides' values were calculated beforehand in the DFT code, with the same PAW files. A threshold shift is the vacuum step of a blank, which is the same stack with a layer of HfO₂, less this stack's.", "check_against_measurements": "This method missed its check: for six elements, differences between mean shifts were 0.32 V off, where 0.25 was allowed and predicting no change gives 0.44. That supports a large change's direction, and not its size. The other quantities are unchecked. No measured shift was compared for B. No measured shift was compared for Bi.", "limits": "There is no silicon channel, gate metal or fixed charge, and the layer was put at the interface by hand. The potentials have no explicit long-range electrostatics. PET-MAD's energies favour large dipoles more than r²SCAN's do, so it probably exaggerates differences between layers. The slab's free faces can set its gap. The melt's height is fixed by an assumed volume for each oxide, which the added thickness mostly repeats.", "note": "This is one small glass. Its step scatters from glass to glass by 0.6 to 1.2 V, depending on the layer, so only the mean of many is a prediction. A state's shares are as the DFT code divides it among the atoms, and another division would give other shares.", "zero_of_the_shifts": "The blank only adds HfO₂ to HfO₂, which should shift nothing, yet its vacuum step lies 0.26 ± 0.05 V from that of the stack with no layer, for an unknown cause. So the zero of these shifts is unsure by about that much, and those from the blank were mostly more negative than the measured ones.", "threshold_shift_of_all_cells_V": {"mean": -0.601, "standard_error": 0.066, "cells": 128, "mean_from_the_stack_with_no_layer": -0.336}, "r2SCAN": {"vacuum_step_hafnia_less_silica_eV": -1.715, "slab_gap_eV": 3.747, "highest_filled_state_shares": {"Si": 0.03, "O": 0.9, "Hf": 0.01, "B": 0.0, "Bi": 0.06}, "lowest_empty_state_shares": {"Si": 0.03, "O": 0.43, "Hf": 0.02, "B": 0.0, "Bi": 0.52}, "threshold_shift_V": 0.175, "largest_force_left_eV_per_angstrom": 0.316, "dopants": {"B": {"effective_coordination_number": 3.13, "oxygen_bond_angstrom": 1.399, "share_of_its_oxygens_on_Si": 0.09, "share_of_its_oxygens_on_Hf": 0.91}, "Bi": {"effective_coordination_number": 3.76, "oxygen_bond_angstrom": 2.208, "share_of_its_oxygens_on_Si": 0.5, "share_of_its_oxygens_on_Hf": 0.62}}, "Si_O_Si_bridges": 40, "oxygens_on_one_Si": 16, "O_O_bonds": 0}, "structure_from_the_learned_potentials": {"cell_angstrom": [10.5, 10.5, 30.0], "elements": "Si O Si O O O O Si Si Si O Si Si O O O O O Si O O O Si Si O O Si O O Si Si O Si O O O O O Si O O Si O O O O O Si Si O O O O Si Si O O O O O O Si Si O O O O Si O Si O O O Hf Hf O Hf Hf O Hf Hf O O O O O O O O O Hf Hf Hf O O O O O O O Hf Hf Hf Hf O O O O Hf O O O Hf O O Hf O O O O O Hf O O O O O Hf O O O O Hf O Hf Hf Hf Hf O O O O O Hf B Bi O B O B O Bi O O O O Bi O O O O Bi O B", "tags": "11111001000011011001110101010110000100111000010100101100000111001011101122211121121121111122211112121112121211111212221211212212111211111211122111111111111111111111", "positions_angstrom": [[7.59, 6.656, 10.163], [0.77, 8.42, 10.645], [1.592, 3.798, 10.911], [1.143, 3.633, 14.29], [7.186, 0.319, 10.016], [4.228, 0.771, 6.301], [3.615, 0.023, 8.655], [9.441, 4.94, 11.823], [8.544, 1.323, 6.416], [1.654, 8.799, 6.921], [7.317, 7.693, 6.398], [6.32, 3.353, 6.453], [10.305, 7.192, 10.314], [7.172, 3.079, 10.367], [10.498, 6.438, 8.842], [8.786, 7.746, 10.261], [10.404, 6.258, 11.661], [3.289, 8.769, 6.752], [4.272, 9.977, 7.27], [5.041, 9.559, 10.86], [4.538, 10.312, 14.497], [6.394, 7.249, 11.038], [1.027, 1.058, 6.132], [5.802, 3.006, 9.539], [3.034, 5.487, 8.318], [4.982, 1.713, 10.155], [7.544, 6.204, 7.04], [9.703, 0.127, 10.288], [8.376, 9.32, 8.281], [5.799, 0.497, 10.884], [7.996, 8.191, 14.865], [3.107, 3.1, 7.427], [0.102, 6.146, 7.262], [7.594, 2.522, 5.868], [7.888, 10.376, 6.001], [8.34, 6.601, 14.962], [9.104, 5.886, 6.733], [1.35, 9.315, 8.462], [2.28, 2.665, 13.639], [0.451, 10.078, 12.556], [10.491, 3.813, 11.265], [2.081, 4.222, 7.962], [1.308, 1.248, 7.738], [0.946, 4.78, 6.955], [2.177, 1.953, 5.354], [2.225, 2.782, 12.011], [8.712, 1.345, 8.061], [4.946, 7.954, 11.154], [7.343, 9.203, 7.001], [6.665, 4.953, 6.46], [6.369, 0.983, 12.33], [1.139, 9.95, 5.874], [4.336, 7.806, 12.64], [3.718, 5.516, 9.804], [8.544, 0.18, 9.185], [5.803, 9.532, 7.393], [6.145, 2.661, 7.931], [0.892, 7.412, 6.612], [7.179, 6.339, 8.619], [0.456, 3.387, 17.449], [1.538, 3.482, 9.317], [0.54, 9.976, 10.994], [2.012, 0.276, 8.849], [4.918, 3.121, 5.616], [2.588, 5.107, 10.929], [10.025, 1.533, 5.772], [1.701, 0.461, 10.404], [4.494, 6.836, 16.755], [4.92, 4.395, 9.758], [3.613, 2.255, 6.127], [4.09, 7.072, 10.081], [7.34, 4.546, 16.973], [2.0, 9.77, 22.797], [9.006, 8.099, 23.928], [0.267, 5.662, 22.319], [0.281, 6.336, 20.418], [9.057, 2.77, 21.707], [5.085, 8.5, 14.302], [9.016, 4.673, 22.825], [3.919, 1.335, 15.536], [5.382, 7.576, 20.028], [7.257, 6.854, 24.055], [9.48, 1.454, 13.984], [7.634, 1.157, 21.444], [5.504, 1.707, 23.502], [3.221, 2.459, 17.323], [1.232, 8.822, 15.982], [8.169, 9.124, 19.206], [0.185, 1.143, 16.236], [7.474, 1.166, 17.797], [3.747, 0.371, 23.334], [7.248, 0.371, 23.346], [5.504, 8.107, 23.921], [10.375, 0.381, 18.842], [3.737, 3.724, 21.28], [1.886, 2.887, 19.522], [8.906, 3.21, 19.536], [3.759, 9.293, 24.638], [2.021, 8.158, 17.899], [9.007, 1.703, 23.518], [9.171, 7.459, 19.776], [0.277, 0.008, 14.435], [4.084, 0.127, 19.679], [3.767, 5.666, 22.318], [3.836, 6.23, 20.37], [2.006, 1.707, 23.5], [1.944, 5.477, 18.874], [1.995, 7.2, 22.121], [7.401, 4.503, 18.925], [3.579, 1.13, 21.454], [5.451, 6.697, 15.428], [2.805, 10.417, 16.825], [1.956, 2.732, 21.689], [5.517, 4.679, 22.815], [5.545, 1.657, 20.032], [0.246, 0.369, 23.345], [5.497, 7.199, 22.115], [3.756, 6.852, 24.058], [3.752, 2.892, 14.283], [0.252, 9.289, 24.646], [5.821, 9.528, 20.277], [3.519, 4.15, 18.481], [7.246, 9.292, 24.646], [5.363, 0.211, 18.027], [2.016, 4.677, 22.816], [0.257, 6.848, 24.064], [7.2, 3.786, 21.257], [7.272, 5.663, 22.317], [3.761, 5.434, 16.971], [5.406, 4.22, 19.075], [6.941, 8.47, 13.673], [5.506, 9.772, 22.786], [7.126, 0.375, 19.664], [0.229, 1.438, 21.572], [0.192, 4.387, 19.124], [1.4, 1.58, 17.837], [5.448, 2.813, 21.706], [2.003, 8.102, 23.926], [8.197, 5.332, 10.851], [7.226, 6.382, 20.252], [0.265, 3.897, 21.193], [9.01, 7.196, 22.12], [9.0, 9.766, 22.8], [2.085, 7.309, 19.906], [0.827, 8.198, 17.175], [9.906, 3.12, 15.287], [8.759, 4.212, 13.116], [0.769, 10.107, 19.531], [9.358, 9.088, 14.797], [6.163, 1.06, 17.276], [3.585, 8.693, 20.028], [8.887, 9.87, 17.12], [7.254, 8.766, 16.22], [2.048, 0.183, 19.402], [5.782, 1.73, 16.198], [0.52, 8.865, 20.073], [6.918, 5.095, 15.014], [2.03, 1.14, 14.245], [5.285, 7.268, 18.088], [3.678, 8.188, 16.123], [10.113, 7.941, 17.679], [8.194, 2.025, 11.938], [9.116, 5.716, 18.716], [2.598, 9.042, 16.636]]}, "structure_after_r2SCAN": {"cell_angstrom": [10.5, 10.5, 30.0], "elements": "Si O Si O O O O Si Si Si O Si Si O O O O O Si O O O Si Si O O Si O O Si Si O Si O O O O O Si O O Si O O O O O Si Si O O O O Si Si O O O O O O Si Si O O O O Si O Si O O O Hf Hf O Hf Hf O Hf Hf O O O O O O O O O Hf Hf Hf O O O O O O O Hf Hf Hf Hf O O O O Hf O O O Hf O O Hf O O O O O Hf O O O O O Hf O O O O Hf O Hf Hf Hf Hf O O O O O Hf B Bi O B O B O Bi O O O O Bi O O O O Bi O B", "tags": "11111001000011011001110101010110000100111000010100101100000111001011101122211121121121111122211112121112121211111212221211212212111211111211122111111111111111111111", "positions_angstrom": [[7.582, 6.682, 10.154], [0.734, 8.478, 10.705], [1.583, 3.814, 10.912], [1.002, 3.786, 14.158], [7.19, 0.371, 10.013], [4.228, 0.771, 6.301], [3.615, 0.023, 8.655], [9.447, 4.976, 11.774], [8.544, 1.323, 6.416], [1.654, 8.799, 6.921], [7.317, 7.693, 6.398], [6.32, 3.353, 6.453], [10.303, 7.232, 10.3], [7.123, 3.123, 10.376], [10.498, 6.438, 8.842], [8.777, 7.772, 10.261], [10.412, 6.285, 11.636], [3.289, 8.769, 6.752], [4.272, 9.977, 7.27], [5.049, 9.569, 10.735], [4.668, 10.68, 14.7], [6.385, 7.262, 11.046], [1.027, 1.058, 6.132], [5.77, 3.038, 9.518], [3.034, 5.487, 8.318], [4.951, 1.739, 10.11], [7.544, 6.204, 7.04], [9.685, 0.153, 10.3], [8.376, 9.32, 8.281], [5.76, 0.514, 10.818], [7.973, 8.393, 14.825], [3.107, 3.1, 7.427], [0.102, 6.146, 7.262], [7.594, 2.522, 5.868], [7.888, 10.376, 6.001], [8.24, 6.799, 14.974], [9.104, 5.886, 6.733], [1.35, 9.315, 8.462], [2.228, 2.824, 13.678], [0.407, 10.278, 12.581], [10.474, 3.821, 11.244], [2.081, 4.222, 7.962], [1.308, 1.248, 7.738], [0.946, 4.78, 6.955], [2.177, 1.953, 5.354], [2.228, 2.829, 12.038], [8.712, 1.345, 8.061], [4.946, 8.0, 11.165], [7.343, 9.203, 7.001], [6.665, 4.953, 6.46], [6.285, 0.975, 12.289], [1.139, 9.95, 5.874], [4.376, 8.055, 12.681], [3.697, 5.535, 9.813], [8.544, 0.18, 9.185], [5.803, 9.532, 7.393], [6.145, 2.661, 7.931], [0.892, 7.412, 6.612], [7.179, 6.339, 8.619], [0.135, 4.112, 17.363], [1.545, 3.482, 9.32], [0.523, 10.045, 11.027], [2.012, 0.276, 8.849], [4.918, 3.121, 5.616], [2.561, 5.13, 10.927], [10.025, 1.533, 5.772], [1.698, 0.485, 10.402], [4.335, 7.224, 16.746], [4.904, 4.424, 9.757], [3.613, 2.255, 6.127], [4.059, 7.079, 10.154], [6.952, 5.099, 17.023], [1.688, 10.605, 22.668], [8.694, 8.934, 23.799], [-0.045, 6.497, 22.19], [-0.038, 7.12, 20.279], [8.747, 3.606, 21.614], [5.124, 8.842, 14.317], [8.704, 5.508, 22.696], [3.957, 1.65, 15.713], [5.071, 8.441, 19.901], [6.945, 7.689, 23.926], [9.274, 1.637, 14.04], [7.296, 1.965, 21.3], [5.192, 2.542, 23.373], [3.048, 2.758, 17.741], [1.175, 9.45, 15.901], [7.818, 9.863, 19.014], [0.183, 1.628, 16.178], [7.37, 2.094, 17.702], [3.435, 1.206, 23.206], [6.936, 1.206, 23.217], [5.192, 8.942, 23.792], [9.939, 1.142, 18.806], [3.373, 4.564, 21.064], [1.463, 3.662, 19.49], [8.627, 4.014, 19.48], [3.447, 10.128, 24.509], [1.771, 8.634, 17.785], [8.695, 2.538, 23.389], [8.841, 8.248, 19.689], [0.231, 0.305, 14.444], [3.722, 0.988, 19.211], [3.455, 6.5, 22.189], [3.553, 7.086, 20.278], [1.694, 2.542, 23.371], [1.704, 6.157, 18.907], [1.683, 8.035, 21.992], [7.112, 5.297, 18.93], [3.301, 1.973, 21.282], [5.29, 7.018, 15.417], [2.937, 10.718, 17.058], [1.63, 3.532, 21.592], [5.205, 5.514, 22.686], [5.244, 2.44, 19.782], [-0.066, 1.204, 23.216], [5.185, 8.034, 21.986], [3.444, 7.687, 23.929], [3.602, 3.199, 14.437], [-0.06, 10.124, 24.517], [5.457, 10.409, 19.95], [3.25, 4.758, 18.684], [6.934, 10.127, 24.517], [5.26, 1.089, 17.612], [1.704, 5.512, 22.687], [-0.055, 7.683, 23.935], [6.914, 4.582, 21.189], [6.96, 6.498, 22.188], [3.578, 5.852, 17.05], [5.136, 4.973, 19.276], [6.945, 8.666, 13.6], [5.194, 10.607, 22.657], [6.866, 1.216, 19.493], [-0.089, 2.244, 21.46], [-0.111, 5.184, 19.026], [0.957, 2.338, 17.879], [5.113, 3.611, 21.461], [1.691, 8.937, 23.797], [8.204, 5.348, 10.805], [6.936, 7.202, 20.182], [-0.056, 4.719, 21.125], [8.697, 8.031, 21.991], [8.688, 10.601, 22.671], [1.801, 8.088, 19.825], [0.62, 8.879, 17.049], [9.706, 3.474, 15.089], [8.742, 4.331, 13.088], [0.361, 10.87, 19.473], [9.303, 9.338, 14.816], [6.154, 2.021, 17.053], [3.275, 9.504, 19.743], [8.503, 10.436, 16.912], [7.104, 9.026, 16.1], [1.632, 0.932, 19.367], [5.767, 2.635, 15.934], [0.143, 9.611, 19.98], [6.684, 5.371, 15.026], [2.051, 1.3, 14.304], [5.117, 7.788, 18.035], [3.507, 8.521, 16.072], [9.879, 8.764, 17.535], [8.096, 2.021, 11.901], [8.795, 6.522, 18.596], [2.55, 9.438, 16.676]]}, "run_times": ["melt and quench of 2 cells with the learned potential PET-MAD, 64 runs (164 atoms): 2,165 to 8,249 s each on 4 vCPUs (AMD EPYC, Intel Xeon).", "r²SCAN relaxation, 128 runs (164 atoms): 113 to 926 s each on 16 vCPUs (AMD EPYC, Intel Xeon).", "HSE06 single point, 4 runs (164 atoms): 850 to 1,168 s each on 16 vCPUs (Intel Xeon)."]}